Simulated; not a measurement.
{"formula": "SrAg3Au2", "space_group": "P6/mmm", "property": "plasma frequency and Fermi velocity", "method": {"name": "r²SCAN", "program": "The DFT code and BoltzTraP2 26.3.1", "known_error": "In our tests on 28 metals, its plasma frequencies missed the measured ones by 13% in the median and were mostly too high, most of all in the magnets Fe and FeSn, at 1.7 and 2.6 times the measured."}, "notes": ["BoltzTraP2 interpolated the bands from 2040 irreducible k-points. The sums over the Fermi surface are at 300 K, without spin–orbit coupling. The plasma frequency is Drude's, unscreened. All electrons are taken to have one mean free path λ, which isn't calculated. Correlations that make electrons heavier are left out."], "structure": {"cell": {"a": 5.669, "c": 4.627}, "sites": [["Sr", "1a", 0, 0, 0], ["Ag", "3g", 0.5, 0, 0.5], ["Au", "2c", "1/3", "2/3", 0]], "relaxed_in": "r²SCAN", "starting_structure": "a calculated one from the Open Quantum Materials Database"}, "values": {"plasma_frequency_eV": 6.64, "rms_fermi_velocity_1e5_m_per_s": 10.5, "resistivity_times_mean_free_path_1e-16_ohm_m2": 12.2, "lowest_plasma_frequency_eV": 5.5, "highest_plasma_frequency_eV": 8.48, "resistivity_times_mean_free_path_along_best_axis_1e-16_ohm_m2": 8.33, "resistivity_times_mean_free_path_along_worst_axis_1e-16_ohm_m2": 15.9}, "ground_state": {"method": "r²SCAN", "program": "dft", "energy_above_hull_meV_per_atom": 34, "magnetic_order": "none"}, "notes_on_the_results": {"notes": ["The plasma frequency is 5.50 eV in the ab plane and 8.48 along c, with a root mean square of 6.64. On their own k-mesh, these sums have 0.33 states per eV and atom at the Fermi level.", "The resistivity times λ is 15.9 × 10⁻¹⁶ Ω m² in the ab plane and 8.33 along c, with a harmonic mean of 12.2."]}, "run_times": {"this_property": ["r²SCAN single point with band energies, 2 runs (6 atoms, 441 k-points): 13 s (bands at 60 k-points) and 15 s (bands at 152 k-points) on 4 vCPUs (AMD EPYC).", "r²SCAN single point with band energies, 8 runs (6 atoms, 441 k-points): from 8 s (bands at 330 k-points) to 16 s (bands at 1,020 k-points) on 16 vCPUs (AMD EPYC), summing to 1.7 min.", "BoltzTraP2, band interpolation and Boltzmann transport, 5 runs (6 atoms, 4 bands): from 8 s (330 irreducible k-points) to 42 s (2,040 irreducible k-points) on 4 vCPUs (AMD EPYC), summing to 83 s.", "Together these used 34 vCPU-minutes."]}}